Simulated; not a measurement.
{"property": "capture of carriers at a defect's level", "host": "rutile TiO₂", "formula": "TiO2", "space_group": "P4_2/mnm", "defect": "Rh on a site of Ti", "symbol": "Rh_Ti", "level": "(+1/0)", "method": "Every value is calculated by DFT, and not measured, in our plane-wave PAW DFT code. Each is under its method's name: the screened hybrid HSE06; DD-r²SCAN, which is r²SCAN with a share of 1/ε∞ = 0.143 of unscreened exact exchange; the middle-range hybrid HISS; or plain r²SCAN, whose gap is too narrow. The cell has 144 sites, on r²SCAN's lattice, with one mean-value k-point and smooth cutoffs centred on 510 eV (HSE06 and HISS) and 540 eV (DD-r²SCAN and r²SCAN). Each charge's start came from a search of many sites, shapes and spins in r²SCAN and HSE06. HSE06 relaxed those starts. To find two states that a downhill path joins, one charge's structure is then given the other charge and relaxed. Each method relaxed both states at those spins, and followed each along the line through the minima, with closed shells kept unpolarised. Lower electronic states were searched for at both minima's structures, and not at the other points. The points take a looser SCF tolerance than the default, which moved a test's energy by under 0.2 meV. Where the carrier leaves its orbital on the defect, the difference of the two curves is extended as a straight line. Levels have Kumagai and Oba's correction (Phys. Rev. B 89, 195205), and count from that method's own band edges. The ions beyond the cell are added, as a second vibration that a point charge displaces, to the relaxation energies, Huang–Rhys factors, light, barriers and cross-sections. Cross-sections follow Alkauskas, Yan and Van de Walle (Phys. Rev. B 90, 075202), on each method's anharmonic curves. All take HSE06's electron–phonon coupling with the bands within 26 meV of the edge, uncorrected for the cell's charge, and a point charge's Sommerfeld factor at HSE06's harmonic mean mass. That analysis is by our own code. There is no spin–orbit coupling, dispersion term, vibrational entropy or narrowing of the gap by vibrations.", "lab_check": {"result": "This kind missed most of the marks that were set before it was compared with measurements. Only its levels passed. The figures are HSE06's, mostly for Si, Ge and GaN, and no gate oxide or silicon nitride was checked.", "levels": "Passed in HSE06 and DD-r²SCAN, and missed in the other two. 55 of 57 were found, and missed by 0.13 eV on average (10% of the gap), and by up to 0.67. DD-r²SCAN's missed by 0.13, HISS's by 0.18 and r²SCAN's by 0.28. Differences within a host missed by 0.14 eV, which is 90% of their mean size, though those over 0.2 eV had the right sign in 93% of pairs. The only three in oxides (Ga₂O₃ and ZnO) were all about 0.4 eV too shallow (34 to 71% of their depth). HSE06's gaps of GaN and AlN are 8% too narrow, and the other hybrids' 5 to 16% too wide. Oxides' gaps may be further off.", "relaxation_energies": "Missed. 20 were too large by 0.17 eV on average (53% of the measured mean), as an offset and not a factor, and the other hybrids' were larger still. In GaN about 0.07 eV of that comes from how the measured ones are defined. Changes within a host were good to 28%, and those over 0.1 eV had the right sign in 96% of pairs. Ten phonon energies were 37% too low, largely as they leave out the ions beyond the cell.", "light": "Missed. All 16 energies were too low, by 0.45 eV on average (17%; DD-r²SCAN's missed by 12% and HISS's by 11%) and by up to 1.3 in ZnO, though changes over 0.2 eV within a host all had the right sign. Ten widths in GaN were within 11% on average, but their order was unreliable.", "cross_sections": "Missed badly. 30 of 44 got a value. The 16 that release under three times their relaxation energy were off by a median factor of 10, and by up to 10⁵. The other 14 were off by a median factor of about 6,000, and by up to 10¹⁰ or more, nearly all too low, as were all 7 at attractive centres.", "barriers": "Missed. The cross-sections' own had a value for only 11, which missed by 0.02 eV on average, or as much as their size. Of the 16 classical barriers on the curves, 8 were under 0.1 eV, and the rest were 0.12 to 2.3 eV. So a high barrier or a small cross-section here doesn't show that the real capture is slow."}, "known_error": "A random sample, of 69 levels of 25 defects, was repeated in HSE06 in a cell about twice as large, at one k-point. In gaps over 2 eV the levels moved by 0.3% of the gap on average, the relaxation energies by 1.5% of their mean and the barriers by 5% of theirs. In narrower gaps those were 1.3%, 7% and 27%, the last mostly in a few cases. Cross-sections typically moved under twofold, but at worst by over 10⁵ (in Ge). By the later, fuller set of those repeats, about one in nine distances between the minima, and one in seven Huang–Rhys factors, moved by 10% or more. Searching 26 crossings in all coordinates changed their barriers by about 20% of their mean, and lowered 5 by over 0.1 eV. In a small cell, VASP's HSE06 repeated 172 sums of the two relaxation energies to 0.3% of their mean in the wider gaps, and to 0.5% in the narrower. In one more it ended in another electronic state, and was 55% higher. A barrier that rests on an extended curve is rough. Searching 47 defects again, with three times the random moves, found a state that was over 0.1 eV lower at 5 of their 154 stable charges (3%), all in oxides.", "definitions": "Q is the mass-weighted distance along the straight line from the higher charge's minimum (x = 0) to the lower's (x = 1). A charge's relaxation energy is its energy at the other's structure above its own minimum. Its phonon energy is from the cell's curvature along Q about that minimum, and its Huang–Rhys factor counts the phonons in its relaxation. A barrier on the curves is the least classical energy at which the two states meet, with the carrier at its band's edge. Tunnelling or a crossing off the line can make a real activation energy far lower, and a repulsive centre's field adds to it. Marcus's is (released − λ)²/4λ, for the mean relaxation energy λ, where the two are within twofold. A capture is inverted if it releases more than the final charge's relaxation energy. Light's energies are vertical ones, between the level and that band's edge. They're given where they lie in the gap and both charges keep the carrier on the defect, and don't show that it glows. A width is at half height, for a Gaussian. It takes one vibration along the line for all those in the cell, and so is narrower than they would give wherever soft and stiff ones both take part. A cross-section is for direct capture by many phonons alone, into one final structure, and is the coefficient over √(3kT/m), with the density-of-states mass. It leaves out capture through excited or hydrogen-like states, other vibrations, Auger capture and light, so a real one can be far larger. The carrier is taken to be in its band, though many oxides trap holes by themselves. A host's atom between the sites, with an empty site beside it, has sometimes just swung aside by about 1 Å, with its bonds whole. A small v is a vacancy.", "notes_with_values_in_HSE06_unless_they_name_another_method": ["This host has a very soft polar vibration, so its values depend more than most on the cell and the lattice.", "In this host HSE06 traps a hole with no defect, about 0.23 eV from its band's edge, and an electron about 0.21 eV from its own. So a defect binds one only by as much as its level is deeper than that.", "Some of these results are doubtful; see the notes after them."], "band_gap_eV": {"HSE06": 3.42, "DD-r²SCAN": 3.47, "HISS": 4.16, "r²SCAN": 2.22}, "level_above_valence_band_eV": {"HSE06": 0.81, "DD-r²SCAN": 0.91, "HISS": 0.97, "r²SCAN": 0.43}, "distance_between_the_minima_u½Å": {"HSE06": 2.08, "DD-r²SCAN": 1.72, "HISS": 2.11, "r²SCAN": 1.28}, "longest_move_of_an_atom_Å": {"HSE06": 0.11, "DD-r²SCAN": 0.1, "HISS": 0.14, "r²SCAN": 0.07}, "part_of_each_relaxation_energy_from_ions_beyond_the_cell_eV": 0.26, "states": [{"charge": 1, "net_spin_μB": 2, "structure_in_HSE06": "One Rh lies on a 6-fold site of Ti, with 6 O at 1.81 to 2.00 Å.", "relaxation_energy_eV": {"HSE06": 0.69, "DD-r²SCAN": 0.65, "HISS": 0.78, "r²SCAN": 0.54}, "phonon_energy_meV": {"HSE06": 31, "DD-r²SCAN": 35, "HISS": 36, "r²SCAN": 39}, "Huang_Rhys_factor": {"HSE06": 17.0, "DD-r²SCAN": 14.0, "HISS": 17.0, "r²SCAN": 10.0}}, {"charge": 0, "net_spin_μB": 1, "structure_in_HSE06": "One Rh lies on a 6-fold site of Ti, with 6 O at 1.92 to 2.00 Å.", "relaxation_energy_eV": {"HSE06": 0.73, "DD-r²SCAN": 0.7, "HISS": 0.87, "r²SCAN": 0.57}, "phonon_energy_meV": {"HSE06": 30, "DD-r²SCAN": 35, "HISS": 35, "r²SCAN": 40}, "Huang_Rhys_factor": {"HSE06": 18.0, "DD-r²SCAN": 15.0, "HISS": 20.0, "r²SCAN": 11.0}}], "electron_capture": {"reaction": "Rh_Ti(+1) + e⁻ → Rh_Ti(0)", "centre": "attractive", "energy_released_eV": {"HSE06": 2.61, "DD-r²SCAN": 2.57, "HISS": 3.19, "r²SCAN": 1.78}, "Marcus's_barrier_eV": {"HSE06": 1.27, "DD-r²SCAN": 1.32, "HISS": 1.68, "r²SCAN": 0.68}, "emitted_light_eV": {"HSE06": 1.88, "DD-r²SCAN": 1.87, "HISS": 2.32, "r²SCAN": 1.22}, "its_width_at_0_K_eV": {"HSE06": 0.47, "DD-r²SCAN": 0.47, "HISS": 0.5, "r²SCAN": 0.45}, "absorbed_light_that_frees_the_carrier_eV": {"HSE06": 3.3, "DD-r²SCAN": 3.22, "HISS": 3.97}, "doubts_on_the_cross_section": "In HSE06 the capture releases over three times its relaxation energy, where one vibration gives far too little, and other routes usually take over. The coupling along the line is very weak, as it is where symmetry forbids it, so other vibrations, or a band just past the edge, may carry the capture. An attractive centre often captures much faster through its hydrogen-like states.", "direct_multiphonon_cross_section_at_300_K_cm²": {"HSE06": "under 1e-24", "DD-r²SCAN": "under 1e-24", "HISS": "under 1e-24", "r²SCAN": 3e-23}, "in_HSE06": {"coupling_eV_per_u½Å": 0.0005, "coupling_taken_at": "Rh_Ti(0)", "Sommerfeld_factor_at_300_K": 1.1}}, "hole_capture": {"reaction": "Rh_Ti(0) + h⁺ → Rh_Ti(+1)", "centre": "neutral", "energy_released_eV": {"HSE06": 0.81, "DD-r²SCAN": 0.91, "HISS": 0.97, "r²SCAN": 0.43}, "barrier_on_the_curves_eV": {"HSE06": 0.01, "DD-r²SCAN": 0.03, "HISS": 0.01, "r²SCAN": 0.01}, "Marcus's_barrier_eV": {"HSE06": 0.0, "DD-r²SCAN": 0.02, "HISS": 0.01, "r²SCAN": 0.01}, "emitted_light_eV": {"HSE06": 0.12, "DD-r²SCAN": 0.25, "HISS": 0.18}, "absorbed_light_that_frees_the_carrier_eV": {"HSE06": 1.54, "DD-r²SCAN": 1.61, "HISS": 1.84, "r²SCAN": 1.0}, "doubts_on_the_cross_section": "The coupling along the line is very weak, as it is where symmetry forbids it, so other vibrations, or a band just past the edge, may carry the capture.", "direct_multiphonon_cross_section_at_300_K_cm²": {"HSE06": 6.3e-17, "DD-r²SCAN": 2.8e-17, "HISS": 5.2e-17, "r²SCAN": 2.3e-17}, "its_range_among_the_hybrids_in_decades": 0.4, "in_HSE06": {"coupling_eV_per_u½Å": 0.0021, "coupling_taken_at": "Rh_Ti(+1)", "Sommerfeld_factor_at_300_K": 1.0, "coefficient_at_300_K_cm³_per_s": 4.6e-10, "cross_section_cm²": {"150 K": 8.9e-17, "450 K": 5e-17}, "its_activation_energy_near_300_K_eV": -0.01}}, "agreement_between_methods": {"the_level_lies": {"in the gap's lower half": "HSE06, DD-r²SCAN, HISS and r²SCAN"}, "the_lower_barrier_on_the_curves_is": {"the hole's": "HSE06, DD-r²SCAN, HISS and r²SCAN"}, "the_electron's_capture_is": {"inverted": "HSE06, DD-r²SCAN, HISS and r²SCAN"}, "the_hole's_capture_is": {"inverted": "HSE06, DD-r²SCAN and HISS", "not inverted": "r²SCAN"}, "range_of_λ_among_the_hybrids_as_percent_of_its_mean": 20}, "atoms_in_HSE06": {"orbital_that_takes_the_carrier": "By Löwdin's projections at x = 0.5 and one k-point, which can make like atoms differ, it has 53% on Rh1 (mostly d), 7% on O1 (mostly p), 6% on O3 (mostly p), 6% on O2 (mostly p), 6% on O4 (mostly p) and 6% on O5 (mostly p), and 2% on the half of the atoms that is furthest from the defect.", "bonds_and_near_distances_that_change_most_Å_from_+1_to_0": ["Ti1–O1 2.161 → 2.004", "O1–Ti2 2.158 → 2.014", "O1–Rh1 1.813 → 1.925", "Ti1–O8 1.815 → 1.909", "Ti2–O7 1.816 → 1.899", "Ti3–O9 2.058 → 1.986"], "columns": "atom | place at x = 0, in Å from the defect's middle | move to x = 1, in Å | moments at x = 0 and 1, in μB | Bader charges likewise", "nearest_atoms": ["Rh1 | 0.00 0.00 0.00 | 0.03 0.03 0.00 | 1.07 0.66 | 1.95 1.77", "O1 | -1.28 -1.28 0.00 | -0.05 -0.05 0.00 | 0.41 0.13 | -0.93 -1.09", "O2 | 0.94 -0.85 1.50 | 0.01 -0.03 0.02 | 0.08 0.02 | -1.09 -1.12", "O3 | 0.94 -0.84 -1.50 | 0.01 -0.03 -0.02 | 0.08 0.02 | -1.09 -1.12", "O4 | -0.85 0.94 1.50 | -0.03 0.01 0.02 | 0.08 0.02 | -1.09 -1.12", "O5 | -0.84 0.94 -1.50 | -0.03 0.01 -0.02 | 0.07 0.02 | -1.09 -1.12", "O6 | 1.41 1.41 0.00 | 0.01 0.01 0.00 | 0.06 0.08 | -1.14 -1.12", "Ti1 | -2.36 -2.34 1.55 | 0.04 0.09 -0.06 | 0.01 0.00 | 2.44 2.45", "Ti2 | -2.35 -2.35 -1.55 | 0.04 0.06 0.06 | 0.01 0.00 | 2.44 2.45", "O7 | -3.15 -3.15 -2.96 | 0.00 0.01 0.01 | 0.01 0.00 | -1.20 -1.23", "O8 | -3.16 -3.15 2.96 | 0.01 0.00 -0.01 | 0.01 0.00 | -1.20 -1.23", "O9 | 0.94 -5.43 -1.48 | 0.00 -0.01 0.00 | 0.00 0.00 | -1.22 -1.23", "Ti3 | 2.41 -6.87 -1.47 | -0.05 0.04 0.00 | 0.00 0.00 | 2.46 2.46"]}, "curves_in_HSE06": {"columns": "x | Q in u½Å | the cell's energy in eV above its own minimum, of Rh_Ti(+1) | of Rh_Ti(0). Brackets mark a point that the curve leaves out, as one charge's electrons are changing their state there or before it, and a dash one that wasn't obtained.", "points": ["-1.99 | -4.13 | 2.637 | 5.217", "-1.53 | -3.17 | 1.433 | 3.518", "-1.05 | -2.19 | 0.630 | 2.196", "-0.55 | -1.14 | 0.159 | 1.189", "0.00 | 0.00 | 0.000 | 0.474", "0.25 | 0.52 | 0.029 | 0.264", "0.50 | 1.04 | 0.114 | 0.117", "0.75 | 1.56 | 0.248 | 0.029", "1.00 | 2.08 | 0.430 | 0.000", "1.55 | 3.22 | 0.992 | 0.147", "2.10 | 4.36 | (1.407) | 0.628", "2.60 | 5.40 | – | 1.439", "3.08 | 6.39 | – | 2.646"]}, "host_crystal": {"primitive_cell_Å": ["0.0000 0.0000 2.9532", "4.5962 0.0000 0.0000", "0.0000 4.5962 0.0000"], "supercell_matrix": [[3, 0, 2], [-3, 2, 0], [-3, 0, 2]], "nearest_image_Å": 12.8, "means_over_directions_in_r²SCAN": {"optical_permittivity": 7.0, "static_permittivity": 562.0, "mean_longitudinal_optical_phonon_meV": 95}, "masses_of_one_band_and_valley_in_HSE06": {"electron": {"density_of_states": 0.89, "harmonic_mean": 0.84}, "hole": {"density_of_states": 2.6, "harmonic_mean": 2.6}}}, "notes_on_the_results": {"notes_with_values_in_HSE06_unless_they_name_another_method": ["This Rh_Ti(+1) lies 0.06 eV above the lowest that was found at that charge. The level between the two charges' lowest states is at 0.78 eV from the valence band's edge.", "This Rh_Ti(0) lies 0.08 eV above the lowest that was found at that charge, and so is metastable. The level between the two charges' lowest states is at 0.78 eV from the valence band's edge."]}, "run_times": ["HSE06 relaxation and search for lower electronic states in our DFT code, 3 runs (144 atoms): 43 to 72 s each on one H100.", "HSE06 in our DFT code: both charges' relaxations, the points of both curves, and the searches for lower electronic states (144 atoms): 242 s on one H100.", "HSE06 relaxation of the perfect supercell, and band edges in the primitive cell, in our DFT code (144 atoms): 18 s on one H200.", "HSE06 electron–phonon couplings with the band edges in our DFT code (144 atoms): 174 s on one H100.", "DD-r²SCAN in our DFT code: both charges' relaxations, the points of both curves, and the searches for lower electronic states (144 atoms): 284 s on one H100.", "DD-r²SCAN relaxation of the perfect supercell, and band edges in the primitive cell, in our DFT code (144 atoms): 30 s on one H200.", "HISS in our DFT code: both charges' relaxations, the points of both curves, and the searches for lower electronic states (144 atoms): 370 s on one H100.", "HISS relaxation of the perfect supercell, and band edges in the primitive cell, in our DFT code (144 atoms): 29 s on one H100.", "r²SCAN in our DFT code: both charges' relaxations, the points of both curves, and the searches for lower electronic states (144 atoms): 993 s on 32 vCPUs (Intel Xeon 6975P-C).", "r²SCAN relaxation of the perfect supercell, and band edges in the primitive cell, in our DFT code (144 atoms): 14 s on 32 vCPUs (AMD EPYC)."]}